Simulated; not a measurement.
{"formula": "BeH2", "space_group": "Ibam", "property": "the bulk modulus, at the volume where the RPA's energy is least", "method": {"name": "the RPA on the bulk modulus, starting from the crystal as relaxed in r²SCAN", "program": "VASP 6.6.1; our DFT code", "by_quantity": ["bulk modulus: RPA; Reuss's bound; only a stand-in for this quantity"], "in_general": "Exact exchange plus correlation in the random-phase approximation (RPA), on r²SCAN's orbitals, at five volumes, without vibrations. The ground state's own method gives the curve's shape. Against measurements listed by Goldzak et al. (2022) and Levämäki et al. (2014), it missed on average by 2% for seven simple insulators, 4% for ten nonmagnetic transition metals and 7% for five soft metals. r²SCAN missed by 3, 8 and 6%. VASP gives the exchange and correlation energies, or our DFT code for a soft metal, and in a check the other repeats them. Our own scripts choose the cells, combine and extrapolate the runs, and fit the curve.", "caveats": ["The error is judged from the energies' scatter and their changes with the settings, and from the error of the volume, on which a modulus depends steeply. It leaves out the RPA's own error."]}, "notes": ["VASP calculated the energy by the RPA, with exact exchange, on r²SCAN's orbitals, at 6.38, 7.05, 7.79, 8.61 and 9.52 Å³ per atom. The cell's shape changes as it does under a slight pressure in r²SCAN. At each volume, r²SCAN relaxed the atoms.", "The error is judged from the energies' scatter and their changes with the settings, and from the error of the volume, on which a modulus depends steeply. It leaves out the RPA's own error. The calculations went as far as 32 k-points."], "values": {"bulk_modulus_by_the_RPA_in_GPa": "27 (Reuss's bound; only a stand-in for this quantity)"}, "structure": {"cell": {"a": 4.103, "b": 8.955, "c": 7.636}, "sites": [["Be", "4a", 0, 0, 0.25], ["Be", "8j", 0.1226, 0.1681, 0], ["H", "8j", 0.2226, 0.8108, 0], ["H", "16k", 0.2252, 0.0883, 0.1518]], "relaxed_in": "r²SCAN", "starting_structure": "a measured one from the Crystallography Open Database"}, "notes_on_the_results": {"notes": ["Bulk modulus by the RPA: 27 ± 4 GPa, at zero pressure and without vibrations. That is at 7.75 Å³ per atom, where its energy is least.", "From the same cells r²SCAN gives 26 GPa, at its own 7.79 Å³ per atom. The two methods' own moduli differ by no more than the error, so this doesn't settle which is the larger.", "Both methods' values here are for a cell whose shape is free, which is Reuss's bound. This crystal yields unevenly, so in r²SCAN Hill's mean, which a ground state's stiffness gives, is about 5% higher. That difference comes from the definition, and not from the method.", "At those volumes the RPA's energy lies 29, 7, 0, 7 and 24 meV per atom above the lowest of them, and r²SCAN's figures are 30, 7, 0, 6 and 21.", "r²SCAN's curve is scaled and tilted to fit the RPA's energies, which scatter about it by 0.3 meV per atom. The symmetry is kept, so nothing here tests whether the crystal is stable."], "on_the_method": {"uncertainty_of_the_calculation": {"bulk modulus": "3.6 GPa"}}}, "run_times": {"this_calculation": ["Our DFT code, r²SCAN relaxation in a fixed cell, 8 runs (18 atoms, 288 k-points): from 6 s (4 steps) to 15 s (5 steps) on 16 vCPUs, summing to 74 s."]}}